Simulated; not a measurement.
{"formula": "ZnCrAs2O7", "space_group": "P2_1/c", "property": "band gap", "method": {"name": "HSE06, without phonons or spin–orbit coupling", "program": "dft", "known_error": "In our tests on 44 magnetic insulators of 3d metals, HSE06 missed the measured gap, mostly an edge of absorption, by 0.7 eV on average, and was usually too wide."}, "notes": ["Coordinates of k are in the reciprocal axes of the conventional cell.", "The remaining notes are on the crystal's structure and ground state.", "r²SCAN+U can choose the wrong magnetic order, or give one to a crystal that really has none."], "caution": "The crystal's structure or ground state is in some doubt; see the notes after the results.", "values": {"band_gap_eV": 2.14, "gap_type": "indirect", "valence_top_at": "zone-boundary point k = (0.5, 0.5, 0)", "conduction_bottom_at": "Γ", "least_direct_gap_eV": 2.22, "least_direct_gap_at": "Γ", "sizes_of_the_largest_moments_within_atomic_spheres_μB": {"Cr": 3.1}}, "structure": {"cell": {"a": 7.229, "b": 8.554, "c": 9.603, "beta": 113.38}, "sites": [["Zn", "4e", 0.2326, 0.0648, 0.1108], ["Cr", "4e", 0.2884, 0.061, 0.6549], ["As", "4e", 0.0454, 0.7328, 0.7336], ["As", "4e", 0.463, 0.7313, 0.0321], ["O", "4e", 0.0118, 0.5897, 0.6064], ["O", "4e", 0.1463, 0.2442, 0.7085], ["O", "4e", 0.0995, 0.5964, 0.18], ["O", "4e", 0.239, 0.6593, 0.8953], ["O", "4e", 0.3714, 0.2431, 0.5511], ["O", "4e", 0.4336, 0.5982, 0.604], ["O", "4e", 0.4902, 0.0825, 0.3443]], "relaxed_in": "r²SCAN+U (U = 1 eV on Cr)", "starting_structure": "a calculated one from the Materials Project"}, "ground_state": {"method": "r²SCAN+U", "program": "dft", "energy_above_hull_meV_per_atom": 123, "band_gap_eV": 0.92, "magnetic_order": "antiferromagnetic", "kind_of_order_is_decided_in_this_method": false}, "notes_on_the_results": {"notes": ["The remaining notes are on the crystal's structure and ground state.", "The crystal's relaxation moved far from the starting structure.", "The magnetic order is undecided, since the lowest states are too close to rank with confidence.", "The gap depends on the order: in r²SCAN+U and on the same k-points, another state, with a net moment of 4.0 μB per formula unit, has a gap that is 0.06 eV narrower."]}, "run_times": {"this_property": ["HSE06 single point with band energies (44 atoms, 20 k-points, bands at 6 k-points, spin-polarised): 2.2 min on 32 vCPUs (Intel Xeon)."]}}